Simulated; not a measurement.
{"formula": "PbLaInCl6", "space_group": "P-31c", "property": "relaxed structure and formation energy", "method": {"name": "r²SCAN+rVV10", "program": "dft"}, "notes": ["A learned potential took the relaxation's first steps, and DFT finished it. No distortion of lower symmetry was looked for, except any that an order of spins or orbitals brings, so the crystal may be unstable against one.", "The values with spin–orbit coupling rest on a further run, with no atom moved. All the others leave it out. In our tests on four compounds of Pb, formation energies lay 0.12 eV per atom below measured enthalpies on average without the coupling, and 0.03 below with it.", "The hull is built from a list of measured and predicted phases of these elements, in the same method. Most of those were relaxed by a learned potential and then loosely by DFT, which in a few left the potential's cell as it was.", "Without spin–orbit coupling, which lowers free atoms of Tl, Pb, Bi and Po, the cohesive energy is too high.", "Through its 6 Cl, Pb shares edges with 3 La, and corners with 6 In. Through its 6 Cl, La shares edges with 3 Pb, and corners with 6 In. Through its 6 Cl, In shares corners with 6 Pb and 6 La.", "The formation energy is relative to fcc Pb, double hcp La, fcc In and Cl₂ molecules.", "Our list of phases has no other structure of this formula, so none was compared.", "Without spin–orbit coupling, the gap in r²SCAN+rVV10 of a halide of Tl or Pb is typically about 10% too narrow.", "With spin–orbit coupling a gap in r²SCAN+rVV10 is usually too narrow, so it needn't be nearer the real one than the gap without."], "structure": {"cell": {"a": 7.476, "c": 12.493}, "sites": [["Pb", "2c", "1/3", "2/3", 0.25], ["La", "2d", "2/3", "1/3", 0.25], ["In", "2b", 0, 0, 0], ["Cl", "12i", 0.0092, 0.3676, 0.6268]], "relaxed_in": "r²SCAN+rVV10", "before_relaxation": {"source": "a calculated one from the Alexandria database", "space_group": "P-31c", "cell": {"a": 7.515, "c": 13.389}, "sites": [["Pb", "2c", "1/3", "2/3", 0.25], ["La", "2d", "2/3", "1/3", 0.25], ["In", "2b", 0, 0, 0], ["Cl", "12i", 0.0114, 0.3677, 0.634]]}}, "values": {"formation_energy_eV_per_atom": -1.881, "energy_above_hull_meV_per_atom": 107, "cohesive_energy_eV_per_atom": 3.86, "band_gap_eV": 3.47, "gap_is_direct": true, "least_direct_gap_eV": 3.47, "density_g_per_cm3": 3.7, "volume_Å3_per_atom": 33.59, "magnetic_order": "none", "formation_energy_with_spin_orbit_eV_per_atom": -1.844, "band_gap_with_spin_orbit_eV": 3.03, "least_direct_gap_with_spin_orbit_eV": 3.06, "dimensions_of_bonding": 3, "is_polar": false, "nearest_neighbours_Å": {"La–Cl": 2.8, "Pb–Cl": 2.89, "In–Cl": 3.14}, "neighbours": {"Pb": "6 Cl at 2.89 Å [PbCl₆ octahedron, angles 80 to 94°]", "La": "6 Cl at 2.80 Å [LaCl₆ octahedron, angles 83 to 93°]", "In": "6 Cl at 3.14 Å [InCl₆ octahedron, angles 83 to 97°]", "Cl": "1 La at 2.80 Å, 1 Pb at 2.89 Å and 1 In at 3.14 Å"}, "lowest_mixture_of_other_formulas": [{"formula": "LaCl3", "space_group": "P6_3/m", "share_of_atoms": 0.444, "formation_energy_eV_per_atom": -2.871, "structure_is_from": "the Materials Project"}, {"formula": "PbCl2", "space_group": "Pnma", "share_of_atoms": 0.333, "formation_energy_eV_per_atom": -1.464, "structure_is_from": "the Materials Project"}, {"formula": "In7Cl9", "space_group": "Pa-3", "share_of_atoms": 0.198, "formation_energy_eV_per_atom": -1.137, "structure_is_from": "the Materials Project"}, {"formula": "In", "share_of_atoms": 0.025}], "energy_above_that_mixture_meV_per_atom": 107}, "notes_on_the_results": {"notes": ["No moments survive from a start with parallel spins.", "The band gap is direct, at Γ."], "on_the_method": {"known_error": "On compounds with a large volume per atom in our tests, it missed measured formation enthalpies by 0.06 eV per atom and volumes by 1.7% on average. Its competing phases and elements may have used any of our builds. Put on one zero, their energies agreed within 0.13 meV per atom in nine of ten, but about one magnetic run in fifty ended in another state."}}, "run_times": {"relaxation_and_ground_state": ["The learned potential PET-MAD, first guess at the structure, which DFT may not use (18 atoms): 9 s on 4 vCPUs (AMD EPYC).", "r²SCAN+rVV10 single point, 2 runs (18 atoms): 15 s (12 k-points) and 28 s (18 k-points, spin-polarised) on 4 vCPUs (Intel Xeon).", "r²SCAN+rVV10 relaxation, 2 runs (18 atoms): 10 s (75 k-points, 2 steps) and 20 s (18 k-points, 7 steps) on 16 vCPUs (Intel Xeon).", "r²SCAN+rVV10 single point with band energies (18 atoms, 18 k-points, bands at 24 k-points): 10 s on 16 vCPUs (Intel Xeon).", "r²SCAN+rVV10 single point with band energies (18 atoms, 18 k-points, bands at 3 k-points): 21 s on 4 vCPUs (Intel Xeon).", "r²SCAN+rVV10+SOC single point with band energies, 2 runs (18 atoms, 12 k-points): 17 s (bands at 7 k-points) and 20 s (with a search for the band edges over many further k-points) on 16 vCPUs (Intel Xeon).", "Together these used 25 vCPU-minutes."]}}